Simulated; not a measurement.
{"formula": "Fr2CrAs2", "space_group": "Ibam", "property": "Bader charges", "method": {"name": "r²SCAN+rVV10, with Bader's analysis of the density", "program": "our DFT code", "known_error": "In our tests on over 100 crystals, our DFT code's and VASP's mean charges of an element differed by 0.01 e in the median, and by about 0.3 e at most, in perchlorates, where our DFT code's match a calculation with all the electrons."}, "notes": ["A Bader charge is not an oxidation state: in a salt it's usually smaller, and in an alloy it also counts how the atoms share the space.", "Our own script averages the atoms' charges, and gives any maximum of the density on a bond between two like atoms of a non-metal or metalloid to those atoms.", "Electrons between the atoms, as in an electride, count as an atom's unless the density has a maximum there.", "The values leave out spin–orbit coupling.", "The remaining notes are on the crystal's structure and ground state.", "Nearly all the compounds of Fr from which the hull is built are copies of like elements' compounds, so a missing competing phase is likelier than usual.", "r²SCAN puts the magnetic metals Cr, Fe and Co too low in energy beside many of their compounds, so one that has been made can seem unstable, most of all where that element is among its competing phases.", "r²SCAN+rVV10 can give a metal moments that are too large, or that the real one lacks, and can choose the wrong order."], "values": {"mean_charges_e": {"Fr": 0.73, "Cr": 0.88, "As": -1.17}, "mean_basin_volumes_Å3": {"Fr": 44.5, "Cr": 13.9, "As": 40.3}}, "structure": {"cell": {"a": 7.741, "b": 14.537, "c": 6.531}, "sites": [["Fr", "8j", 0.1538, 0.345, 0], ["Cr", "4a", 0, 0, 0.25], ["As", "8j", 0.1624, 0.0867, 0]], "relaxed_in": "r²SCAN+rVV10", "starting_structure": "a guess, made by putting other elements into another crystal's structure, with its cell estimated from like compounds, by learned potentials and a fit to DFT's volumes"}, "ground_state": {"method": "r²SCAN+rVV10", "program": "our DFT code", "energy_above_hull_meV_per_atom": 23, "magnetic_order": "ferromagnetic"}, "run_times": {"this_property": ["Our DFT code, r²SCAN+rVV10 single point with Bader charges (10 atoms, 256 k-points, spin-polarised): 73 s on 16 vCPUs (Intel Xeon)."]}}